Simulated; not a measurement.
{"formula": "Ce2FeIr3Si4", "space_group": "P-4m2", "property": "electric field gradients and quadrupole couplings", "method": {"name": "r²SCAN", "program": "dft", "known_error": "These runs use the DFT code's usual PAW data, as the ground state did."}, "notes": ["The gradients are for atoms at rest. Vzz is the tensor's principal value of largest size. A coupling is the size of eQVzz/h, for the isotope's tabulated quadrupole moment Q (Stone, IAEA, INDC(NDS)-0833, 2021). A site's number counts its element's sites in the structure's order.", "Spin–orbit coupling is left out, which can move the gradients at and beside Ce and Ir. In our tests it moved some heavy elements' by next to nothing, and Bi's in Bi₂Se₃ by over half.", "The gradients are those of the magnetic state, whose order, uneven filling of the orbitals or slight distortion can give a site a gradient or an asymmetry that the structure's symmetry forbids. Where it makes a site's atoms differ, the largest is given. An NQR line leaves out the hyperfine field of that order, which would split it.", "The remaining notes are on the crystal's structure and ground state.", "r²SCAN leaves the 4f electron of trivalent Ce at the Fermi level, which can make an insulator a metal. A partly filled 4f shell has several states in r²SCAN, and a calculation can end in one that is up to 0.1 eV per atom above the lowest.", "r²SCAN can give a metal moments that are too large, or that the real one lacks, and can choose the wrong order."], "caution": "Some of these results are doubtful; see the notes after them.", "values": {"sites": {"Ce": {"Vzz_1e21_V_per_m2": null}, "Fe": {"Vzz_1e21_V_per_m2": -1.44, "asymmetry": 0.08}, "Ir1": {"Vzz_1e21_V_per_m2": -0.34, "asymmetry": 0.23, "Vzz_axis": "at 14° to its shortest bond (to Si)", "isotope": "191Ir", "quadrupole_coupling_size_MHz": 6.65, "highest_NQR_line_MHz": 3.36}, "Ir2": {"Vzz_1e21_V_per_m2": -5.38, "asymmetry": 0.02, "Vzz_axis": "along c", "isotope": "191Ir", "quadrupole_coupling_size_MHz": 106, "highest_NQR_line_MHz": 53.1}, "Ir3": {"Vzz_1e21_V_per_m2": -6.14, "asymmetry": 0.04, "Vzz_axis": "along c", "isotope": "191Ir", "quadrupole_coupling_size_MHz": 121, "highest_NQR_line_MHz": 60.6}, "Si1": {"Vzz_1e21_V_per_m2": 0.96, "asymmetry": 0.12}, "Si2": {"Vzz_1e21_V_per_m2": 2.52, "asymmetry": 0.12}}}, "structure": {"cell": {"a": 4.088, "c": 9.989}, "sites": [["Ce", "2g", 0, 0.5, 0.2432], ["Fe", "1a", 0, 0, 0], ["Ir", "1b", 0.5, 0.5, 0], ["Ir", "1c", 0.5, 0.5, 0.5], ["Ir", "1d", 0, 0, 0.5], ["Si", "2g", 0, 0.5, 0.6266], ["Si", "2g", 0, 0.5, 0.8821]], "relaxed_in": "r²SCAN", "starting_structure": "a calculated one, made by putting other elements into a structure from the Materials Project or the Crystallography Open Database and relaxing it with the learned potential PET-OMat"}, "ground_state": {"method": "r²SCAN", "program": "dft", "energy_above_hull_meV_per_atom": 0, "magnetic_order": "antiferromagnetic", "kind_of_order_is_decided_in_this_method": false}, "notes_on_the_results": {"notes": ["In 10²¹ V/m², Vzz comes out as −8.16 (asymmetry 0.13) at Ce. That isn't given as a value, since the f shell may be partly filled, and this calculation can't be relied on for which of its orbitals are filled.", "By Löwdin's projections in the DFT code, Ir1's d orbitals hold 8.06 electrons, and dxy + dx²−y² − (dxz + dyz)/2 − dz² is −0.02, with z along the axis of Vzz; Ir2's d orbitals hold 8.04 electrons, and dxy + dx²−y² − (dxz + dyz)/2 − dz² is −0.12, with z along the axis of Vzz; Ir3's d orbitals hold 8.04 electrons, and dxy + dx²−y² − (dxz + dyz)/2 − dz² is −0.13, with z along the axis of Vzz. These counts move charge from anions to cations, so they compare only between sites with like neighbours, and to about 0.03 electron. A positive imbalance makes Vzz more positive, but uneven p orbitals, which aren't counted, often outweigh it.", "The gradient at Ir1, Ir2 and Ir3 is less sure than the known error says.", "At Fe, Si1 and Si2, a coarser mesh of k-points may change the gradient by up to a quarter, or by 0.04 × 10²¹ V/m² where it is small.", "The remaining notes are on the crystal's structure and ground state.", "The magnetic order is undecided, since the lowest states are too close to rank with confidence."]}, "run_times": {"this_property": ["r²SCAN single point with electric field gradients (20 atoms, 540 k-points, spin-polarised): 6.3 min on 16 vCPUs (Intel Xeon).", "r²SCAN single point with electric field gradients on a coarser k-mesh as a check (20 atoms, 252 k-points, spin-polarised): 3.8 min on 16 vCPUs (Intel Xeon).", "r²SCAN single point (20 atoms, 288 k-points, spin-polarised): 5.7 min on 16 vCPUs (Intel Xeon).", "Together these used 4.2 vCPU-hours."]}}